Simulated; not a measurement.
{"series": "Sr through openings in monolayer 1T-ZrS₂", "what_changes": "the opening", "about": "These values are gathered from the members' own records, and the series may have further members that aren't given here. A pair of members is compared in the methods that have both. The methods disagree on it if two put it in opposite orders, each by more than any stated margin, and it's otherwise too close to tell if one is within that margin. Signs are counted likewise. A percentage is null where the mean size is within the margin. Agreement between methods doesn't show that they're right.", "quantities": [{"quantity": "the barrier for one neutral atom to pass through, from where it lands on the upper face (0 where it falls into the opening; a low one can hide a deep trap, as it leaves out the energy to get away), in eV", "methods_and_checks": ["Plane-wave PAW DFT in our DFT code, on a neutral, free-standing sheet. r²SCAN+rVV10 (in TaS₂ and NbS₂, rev-vdW-DF2) relaxed the minima and paths, which the learned potential PET-MAD-S 1.6 proposed, and the other functionals are single points at its structures. The barriers are unchecked, as we found no measured one for a metal's passage through a known opening. Against related measurements, mostly on supported sheets or bulk crystals, r²SCAN+rVV10 missed two of our marks. Taking a top under the free atom's energy plus 0.3 eV as passable, it gave 4 of 5 reported outcomes (3 of them inferred with DFT's help), but not the only one that was blocked, Au at bilayer silica. For K on graphene it gave a binding 46% (0.46 eV) stronger, and a height just over 7% lower, than those on graphite, against marks of 25% and 7%. It met our marks on 6 bond lengths in graphene's holes (1.2% off on average; 4 are EXAFS fits of N-doped carbon powders) and on adatoms' sites and magnetism (5 of 6 right, but not Co's site). The search can miss a lower path or minimum. A second one, with other random starts and twice the effort, moved 5 of 58 random cases' barriers by over 0.1 eV: one down by 0.4 eV (53%), and four up by 8 to 14%. Another learned potential led DFT to a barrier over 0.1 eV lower in 2 of 27 (by 4 to 5%), and to such a deeper minimum in 1 of 28 (by 7% of its binding). Cells about twice as large moved 10 barriers by 0.05 eV on average (1.5% of their mean, but 45% of the smallest), and their binding energies by up to 7%, though the cases that depend most on the k-mesh weren't among them. In 4 cases VASP, on the same structures, differed by up to 0.02 eV in the barrier (at most 8%) and up to 0.13 eV in the binding energy (29% of that one)."], "members": [{"member": "no defect", "note": "In r²SCAN+rVV10 the cell's moment is 2 μB at the upper landing and 0 at the top, so the barrier assumes that the spin changes freely on the way. The finer k-mesh moved r²SCAN+rVV10's barrier from 5.18 to 5.57 eV, so it probably depends on the cell's size too. On that mesh the guest leaves a band partly filled, which at this coverage costs an energy that a lone atom wouldn't pay.", "r²SCAN+rVV10": 5.57, "HSE06+rVV10": 5.53, "rev-vdW-DF2": 5.07, "RPBE": 4.83}, {"member": "one S vacancy in the upper face", "note": "In r²SCAN+rVV10 the cell's moment is 2 μB at the upper landing and 0 at the top, so the barrier assumes that the spin changes freely on the way.", "r²SCAN+rVV10": 3.64, "HSE06+rVV10": 3.44, "rev-vdW-DF2": 3.21, "RPBE": 3.27}]}, {"quantity": "the atom's binding energy in the deepest minimum that was found at the opening with the sheet's atoms in their places, from the free atom (positive where it binds), in eV", "methods_and_checks": ["Plane-wave PAW DFT in our DFT code, on a neutral, free-standing sheet. r²SCAN+rVV10 (in TaS₂ and NbS₂, rev-vdW-DF2) relaxed the minima and paths, which the learned potential PET-MAD-S 1.6 proposed, and the other functionals are single points at its structures. The barriers are unchecked, as we found no measured one for a metal's passage through a known opening. Against related measurements, mostly on supported sheets or bulk crystals, r²SCAN+rVV10 missed two of our marks. Taking a top under the free atom's energy plus 0.3 eV as passable, it gave 4 of 5 reported outcomes (3 of them inferred with DFT's help), but not the only one that was blocked, Au at bilayer silica. For K on graphene it gave a binding 46% (0.46 eV) stronger, and a height just over 7% lower, than those on graphite, against marks of 25% and 7%. It met our marks on 6 bond lengths in graphene's holes (1.2% off on average; 4 are EXAFS fits of N-doped carbon powders) and on adatoms' sites and magnetism (5 of 6 right, but not Co's site). The search can miss a lower path or minimum. A second one, with other random starts and twice the effort, moved 5 of 58 random cases' barriers by over 0.1 eV: one down by 0.4 eV (53%), and four up by 8 to 14%. Another learned potential led DFT to a barrier over 0.1 eV lower in 2 of 27 (by 4 to 5%), and to such a deeper minimum in 1 of 28 (by 7% of its binding). Cells about twice as large moved 10 barriers by 0.05 eV on average (1.5% of their mean, but 45% of the smallest), and their binding energies by up to 7%, though the cases that depend most on the k-mesh weren't among them. In 4 cases VASP, on the same structures, differed by up to 0.02 eV in the barrier (at most 8%) and up to 0.13 eV in the binding energy (29% of that one)."], "members": [{"member": "no defect", "note": "The finer k-mesh moved r²SCAN+rVV10's barrier from 5.18 to 5.57 eV, so it probably depends on the cell's size too. On that mesh the guest leaves a band partly filled, which at this coverage costs an energy that a lone atom wouldn't pay.", "r²SCAN+rVV10": 4.14, "HSE06+rVV10": 3.74, "rev-vdW-DF2": 3.79, "RPBE": 3.36}, {"member": "one S vacancy in the upper face", "r²SCAN+rVV10": 3.82, "HSE06+rVV10": 3.48, "rev-vdW-DF2": 3.45, "RPBE": 3.03}]}]}